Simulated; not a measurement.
{"formula": "Mg2Rh5GaB2", "space_group": "P4/mbm", "property": "Seebeck coefficient against doping and temperature", "of": {"carriers": "holes"}, "method": {"name": "Boltzmann equation at a constant relaxation time, on HSE06's bands with spin–orbit coupling, as our own script fitted them to its levels and r²SCAN's", "program": "The DFT code and BoltzTraP2 26.3.1", "known_error": "In our tests on five undoped semimetals at 300 K, it had the wrong sign in two, and missed the measured coefficients by 8 to 79 μV/K, while it gave another, Fe₂VAl, a false gap of about 1 eV. In later tests with the DFT code on ScAs and WSi₂, whose bands overlap by over 1 eV, it had the right signs, and missed their small coefficients by up to 7 μV/K. Our only test on a doped crystal whose bands overlap by over 0.1 eV in r²SCAN was Cu₃SbSe₄, which is really a semiconductor, and there it missed measured coefficients by up to 370 μV/K."}, "notes": ["Each mass is that of one parabolic band with as many holes and the same conductivity or Seebeck coefficient. Those are of the holes alone, and count the undoped crystal's own among them.", "The values without an axis are for grains of all orientations side by side.", "While one sign of carrier conducts, the coefficient depends on how the relaxation time changes with energy, and not on its length. The second set of values has scattering in proportion to the density of states, which in doped crystals missed measurements by more, nearly always falling short, and sometimes had the wrong sign. Among undoped semimetals it had the measured sign in CoSi, NbP, NbAs, TaAs and ScAs, but on r²SCAN's bands not in Fe₂VAl.", "Doping only moves the Fermi level in the static crystal's bands, which is crude at 10²¹ per cm³. Phonon drag and polarons are left out, and whether the crystal can be so doped or so heated isn't calculated."], "caution": "Some of these results are doubtful; see the notes after them.", "structure": {"cell": {"a": 9.333, "c": 2.91}, "sites": [["Mg", "4g", 0.1758, 0.6758, 0], ["Rh", "2c", 0, 0.5, 0.5], ["Rh", "8j", 0.0711, 0.2152, 0.5], ["Ga", "2a", 0, 0, 0], ["B", "4g", 0.3736, 0.8736, 0]], "relaxed_in": "r²SCAN", "starting_structure": "a calculated one from the Materials Cloud three-dimensional crystals database, as copied in the data set Massive Atomic Diversity"}, "values": {"seebeck_coefficient_microvolt_per_K": null}, "ground_state": {"method": "r²SCAN", "program": "dft", "energy_above_hull_meV_per_atom": 0, "magnetic_order": "none"}, "notes_on_the_results": {"notes": ["The fit to HSE06's levels misses by more than our check allows. The interpolation misses further points by about 15 meV, which is more than our check allows. So the figures are only a guide, and aren't counted as this crystal's values.", "The bands are r²SCAN's, corrected by a fit to HSE06's own levels at 63 k-points. Near the edges the fit misses a point that is left out of it by about 53 meV, on average.", "The bands have an overlap of 2.06 eV, against an overlap of 1.45 eV in r²SCAN with spin–orbit coupling. A narrow gap or an overlap can change much with the method, and these results with it.", "Within 0.3 eV of their top, the valence bands have maxima at a point near k = (0.42, 0.42, 0.41) (8 valleys), at a point near k = (0.5, 0.5, 0.41) (2 valleys, 0.06 eV lower), at a point near k = (0.44, 0.44, 0.47) (2 valleys, shared by 2 bands, 0.07 eV lower), at Z (one valley, 0.09 eV lower) and further off at other points. Here k is in the reciprocal axes of the conventional cell. Near the conduction band's bottom the fit misses one of HSE06's own levels by 100 meV. Valleys with a barrier of under 15 meV between them count as one.", "BoltzTraP2 interpolated the bands from 642 k-points that symmetry leaves distinct, and misses further points in and around the overlap by about 15 meV.", "If the real crystal has a gap, even HSE06 may leave it too narrow or closed, since the structure was relaxed without one, which can move the bonds that set it.", "The undoped crystal's own electrons and holes change the coefficient by 10 μV/K or more up to 10²¹ per cm³ at 300 K, up to 10²¹ at 600 K and up to 10²¹ at 900 K, and the second set's often at heavier doping and lower temperature too. Those values hang on the overlap, and on giving electrons and holes the same relaxation time.", "The undoped values hang on the overlap, and the coefficient above all on the assumption that electrons and holes have the same relaxation time.", "The highest power factor is sought among the dopings of 10¹⁷ to 10²¹ per cm³ that give the coefficient the carriers' own sign, and leave the Fermi level within 0.5 eV of the overlap. At 300, 600 and 900 K it is still rising at one of those limits. At 300, 600 and 900 K its coefficient is under 100 μV/K in size, so the carriers' own conduction of heat would leave a poor thermoelectric."]}, "run_times": {"this_property": ["r²SCAN+SOC single point with band energies, 18 runs (20 atoms, 224 k-points): from 28 s (bands at 4 k-points) to 83 s (bands at 46 k-points) on 16 vCPUs, summing to 15 min.", "Gaussian-process model of a hybrid's correction to the bands, 5 runs: 2 s each on 4 vCPUs (AMD EPYC), summing to 10 s.", "HSE06+SOC single point with band energies, 9 runs (20 atoms, 20 k-points, bands at 6 k-points, light settings): 49 to 84 s each on 32 vCPUs (AMD EPYC), summing to 11 min.", "BoltzTraP2, band interpolation and Boltzmann transport (20 atoms, 32 bands, 642 irreducible k-points): 19 s on 4 vCPUs (AMD EPYC).", "BoltzTraP2, band interpolation and search for valleys (20 atoms, 32 bands, 642 irreducible k-points): 11 s on 4 vCPUs (AMD EPYC).", "Together these used 9.8 vCPU-hours."]}}